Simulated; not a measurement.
{"formula": "TiPt2Cu2", "space_group": "C2/m", "property": "plasma frequency and Fermi velocity", "method": {"name": "r²SCAN", "program": "The DFT code and BoltzTraP2 26.3.1", "known_error": "In our tests on 28 metals, its plasma frequencies missed the measured ones by 13% in the median and were mostly too high, most of all in the magnets Fe and FeSn, at 1.7 and 2.6 times the measured."}, "notes": ["BoltzTraP2 interpolated the bands from 2295 irreducible k-points. The sums over the Fermi surface are at 300 K, without spin–orbit coupling. The plasma frequency is Drude's, unscreened. All electrons are taken to have one mean free path λ, which isn't calculated. Correlations that make electrons heavier are left out."], "structure": {"cell": {"a": 8.434, "b": 3.778, "c": 5.93, "beta": 133.02}, "sites": [["Ti", "2a", 0, 0, 0], ["Pt", "4i", 0.4091, 0, 0.2013], ["Cu", "4i", 0.1945, 0, 0.5903]], "relaxed_in": "r²SCAN", "starting_structure": "a calculated one from the Alexandria database"}, "values": {"plasma_frequency_eV": 4.61, "rms_fermi_velocity_1e5_m_per_s": 5.06, "resistivity_times_mean_free_path_1e-16_ohm_m2": 12.3, "lowest_plasma_frequency_eV": 3.88, "highest_plasma_frequency_eV": 5.04, "resistivity_times_mean_free_path_along_best_axis_1e-16_ohm_m2": 10.6, "resistivity_times_mean_free_path_along_worst_axis_1e-16_ohm_m2": 16.7}, "ground_state": {"method": "r²SCAN", "program": "dft", "energy_above_hull_meV_per_atom": 92, "magnetic_order": "none"}, "notes_on_the_results": {"notes": ["The plasma frequency is 5.04 eV at 9° from the normal to the ab plane, 4.83 along b and 3.88 at 9° from a, with a root mean square of 4.61. On their own k-mesh, these sums have 0.44 states per eV and atom at the Fermi level.", "The resistivity times λ is 10.6 × 10⁻¹⁶ Ω m² at 8° from the normal to the ab plane, 11.1 along b and 16.7 at 8° from a, with a harmonic mean of 12.3."]}, "run_times": {"this_property": ["r²SCAN single point with band energies, 3 runs (5 atoms, 672 k-points): from 29 s (bands at 296 k-points) to 54 s (bands at 320 k-points) on 4 vCPUs (Intel Xeon), summing to 2.0 min.", "r²SCAN single point with band energies, 3 runs (5 atoms, 672 k-points): from 14 s (bands at 814 k-points) to 20 s (bands at 1,148 k-points) on 16 vCPUs (Intel Xeon), summing to 51 s.", "BoltzTraP2, band interpolation and Boltzmann transport, 3 runs (5 atoms, 4 bands): from 4 s (296 irreducible k-points) to 21 s (2,295 irreducible k-points) on 4 vCPUs (AMD EPYC), summing to 31 s.", "Together these used 24 vCPU-minutes."]}}